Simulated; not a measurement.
{"formula": "CuMn(PO4)2", "space_group": "P2_1/m", "property": "surface energy and band edges", "of": {"face": "(0 1 0)", "termination": "O, with O at 0.08 Å, CuMnP2O4 at 1.24 Å and 2 O at 2.43 Å beneath it as cut"}, "method": {"name": "r²SCAN on a slab, with HSE06 for the band edges that are marked so", "program": "dft", "known_error": "Magnets with a gap are untested, and on ten faces of other crystals ionisation energies were on average 0.8 eV too low in r²SCAN and 0.4 eV off in HSE06, and up to 1.7 and 1.1 too low."}, "notes": ["The slab was started in the crystal's magnetic order, and no other was tried at the face.", "The moments are sizes, for each element's outermost atoms, however deep those lie. Each is within a sphere whose radius is about 0.4 of its atom's shortest bond, so a change in that bond at the face changes the value by that alone.", "The cut breaks 4.4 Cu–O (2.04 Å) and 4.4 Mn–O (1.94 Å) bonds per nm², for the two new faces together.", "The slab's atoms weren't shaken in DFT, so any distortion that orders the orbitals at the face may have been missed. In our tests with a U on six faces whose ions have a choice of orbitals, shaking lowered two surface energies, by 12 and 23%.", "The slab is bare and stoichiometric. A learned potential (PET-OMat) chose its cut and starting positions, from which r²SCAN relaxed it, with its middle held. A reconstruction may have been missed.", "The remaining notes are on the crystal's structure and ground state.", "r²SCAN binds monovalent Cu in oxides too weakly against divalent Cu and the metal, by about 0.1 eV for each Cu atom in our test against measurement. So it makes Cu₂O unstable against CuO and Cu, though the real one is stable.", "r²SCAN can choose the wrong magnetic order, or give one to a crystal that really has none."], "caution": "Some of these results are doubtful; see the notes after them.", "values": {"surface_energy_J_per_m2": 0.43, "ionisation_energy_eV": 7.63, "electron_affinity_eV": 7.18, "ionisation_energy_hse06_eV": 9.01, "electron_affinity_hse06_eV": 7.06, "gap_at_face_eV": 0.45, "tensile_surface_stress_averaged_over_directions_N_per_m": -0.2, "outer_atoms_move_out_from_slab_middle_A": {"O": -0.24}, "moment_within_spheres_of_topmost_atoms_μB": {"Cu": 0.69, "Mn": 2.54}, "their_moment_within_spheres_in_the_crystal_μB": {"Cu": 0.73, "Mn": 2.52}}, "structure": {"cell": {"a": 4.705, "b": 5.709, "c": 9.573, "beta": 91.69}, "sites": [["Cu", "2e", 0.083, 0.25, 0.2255], ["Mn", "2e", 0.4474, 0.25, 0.7228], ["P", "2e", 0.6009, 0.25, 0.4134], ["P", "2e", 0.8829, 0.25, 0.9059], ["O", "2e", 0.1962, 0.25, 0.8717], ["O", "2e", 0.281, 0.25, 0.3968], ["O", "2e", 0.6824, 0.25, 0.5709], ["O", "2e", 0.8479, 0.25, 0.061], ["O", "4f", 0.2902, 0.5478, 0.1692], ["O", "4f", 0.2588, 0.5336, 0.6579]], "relaxed_in": "r²SCAN", "starting_structure": "a calculated one from the Materials Project", "slab": {"atoms": 72, "thickness_A": 17.1, "surface_cell": {"a": 4.71, "b": 9.57, "gamma": 88.3}}}, "ground_state": {"method": "r²SCAN", "program": "dft", "energy_above_hull_meV_per_atom": 48, "magnetic_order": "antiferromagnetic"}, "notes_on_the_results": {"notes": ["Those differ slightly, which adds to the error of any difference between the runs, and can by itself fail a check.", "In r²SCAN+U (U = 1.7 eV on Mn) the crystal is a metal. Here it's relaxed and cut without the U, which our slabs keep only for closed shells, or for magnets with a clear gap. The slab's d or f electrons may still have settled in other orbitals than the crystal's, which isn't checked directly.", "The remaining notes are on the crystal's structure and ground state.", "The crystal's relaxation moved far from the starting structure.", "In rougher runs, whose k-points may differ, another magnetic order lies only 2.0 meV per Cu or Mn atom above the one that is given, and has a gap in r²SCAN that is about 0.5 eV wider.", "Without a U, the gap in r²SCAN of a compound with moments on an open d shell can be several times too narrow."]}, "run_times": {"this_property": ["The learned potential PET-OMat, first guess at the structure, which DFT may not use (24 atoms): 13 s on 4 vCPUs (AMD EPYC).", "The learned potential PET-OMat, screening and relaxations of candidate slabs, 4 runs: from 2.8 min (at most 96 atoms, 1 face) to 15 min (at most 96 atoms, 13 faces) on 16 vCPUs, summing to 26 min.", "r²SCAN relaxation in a fixed cell (72 atoms, 10 k-points, spin-polarised, cell with vacuum, 13 steps): 38 min on 16 vCPUs (Intel Xeon).", "r²SCAN single point, 11 runs (spin-polarised): from 21 s (24 atoms, 108 k-points) to 4.5 min (120 atoms, 15 k-points, cell with vacuum) on 16 vCPUs (Intel Xeon), summing to 20 min.", "r²SCAN relaxation in a fixed cell, 5 runs (spin-polarised, cell with vacuum): from 2.8 min (72 atoms, 12 k-points, 7 steps) to 5.6 min (72 atoms, 15 k-points, 6 steps) on 16 vCPUs (Intel Xeon), summing to 20 min.", "r²SCAN single point (120 atoms, 18 k-points, spin-polarised, cell with vacuum): 54 min on 16 vCPUs (Intel Xeon).", "r²SCAN single point with band energies (120 atoms, 18 k-points, bands at 22 k-points, spin-polarised, cell with vacuum): 1.7 h on 16 vCPUs (Intel Xeon).", "HSE06 single point with band energies (24 atoms, 30 k-points, bands at 6 k-points, spin-polarised): 65 s on 16 vCPUs (Intel Xeon).", "r²SCAN single point with band energies (24 atoms, 30 k-points, bands at 1 k-point, spin-polarised): 36 s on 4 vCPUs (Intel Xeon).", "r²SCAN single point with band energies, 3 runs (spin-polarised): from 24 s (24 atoms, 72 k-points, bands at 1 k-point) to 4.2 min (120 atoms, 15 k-points, bands at 18 k-points, cell with vacuum) on 16 vCPUs, summing to 8.4 min.", "HSE06 single point, 3 runs (spin-polarised, cell with vacuum): from 6.9 min (48 atoms, 8 k-points) to 8.0 min (72 atoms, 8 k-points) on 16 vCPUs (Intel Xeon), summing to 22 min.", "Together these used 78 vCPU-hours.", "These runs were for 3 cuts of its faces together."]}}